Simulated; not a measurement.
{"formula": "YVO4", "space_group": "I4_1/amd", "property": "relaxed structure and ground state", "method": {"name": "PBE+U (U = 2.4 eV on V)", "program": "dft", "in_general": "The crystal is relaxed with density functional theory in a plane-wave PAW code, using PBE+U, with spin. That is PBE, a GGA functional, with Dudarev's U of 2.4 eV on V, 2.8 eV on Cr, 3.9 eV on Mn, 3.5 eV on Fe, 3.32 eV on Co, 6.2 eV on Ni, 4.38 eV on Mo and 6.2 eV on W. DFT starts from a learned potential's guess (PET-MAD or PET-OMat) where that lies near the starting structure, and from the starting structure too where the guess goes far. A few collinear magnetic orders are tried wherever a moment survives, and the relaxation keeps the starting symmetry unless such an order, or an order of the orbitals, lowers it. All this is at 0 K, for perfectly ordered crystals, without zero-point energy, spin–orbit coupling or long-range dispersion forces. Each U acts on the metal's d orbitals, made orthogonal to its neighbours' orbitals. The values are those that Wang et al. use (2021, Sci. Rep. 11, 15496), but we refitted V's, Cr's and Fe's to measured enthalpies, since theirs act on other orbitals and are too strong on these. With a U the d electrons can settle in several states, so the DFT code searches for the lowest within the cell. Where its orbitals have less symmetry than the crystal, the atoms are free to follow.", "caveats": ["The reference energies of O₂, F₂, Cl₂ and each metal with a U, and most values of U, were fitted to measured formation enthalpies, which may have included this crystal's."]}, "values": {"volume_Å3_per_atom": 13.61, "density_g_per_cm3": 4.14, "formation_energy_eV_per_atom": -3.195, "band_gap_eV": 2.96, "least_direct_gap_eV": 2.96, "magnetic_order": "none"}, "structure": {"origin_choice": 2, "cell": {"a": 7.189, "c": 6.322}, "sites": [["Y", "4a", 0, 0.75, 0.125], ["V", "4b", 0, 0.25, 0.375], ["O", "16h", 0, 0.066, 0.2008]], "relaxed_in": "PBE+U (U = 2.4 eV on V)", "starting_structure": "a measured one from the Crystallography Open Database", "before_relaxation": {"space_group": "I4_1/amd", "origin_choice": 2, "cell": {"a": 7.118, "c": 6.289}, "sites": [["Y", "4a", 0, 0.75, 0.125], ["V", "4b", 0, 0.25, 0.375], ["O", "16h", 0, 0.0658, 0.2008]]}}, "measured": ["Measured at an unlisted temperature: a = 7.118 Å and c = 6.289 Å (Chakoumakos et al., Journal of Solid State Chemistry, 1994; COD 9009764). The relaxed volume is 2.5% larger. In the measured cell, the relaxed fractional coordinates put every atom within 0.01 Å of its measured place."], "notes_on_the_results": {"notes": ["Relaxed YVO₄: space group I4_1/amd, 12 atoms in the primitive cell, 13.61 Å³ per atom, 4.14 g/cm³", "Neighbours: Y has 8 O (4 at 2.32 and 4 at 2.45 Å) [distorted YO₈ triangular dodecahedron]. V has 4 O at 1.72 Å [VO₄ tetrahedron, angles 100 to 114°]. O has 1 V at 1.72 Å and 2 Y at 2.32 and 2.45 Å. The shortest Y–V distance is 3.16 Å, Y–Y 3.93 Å and V–V 3.93 Å.", "Formation energy: −3.195 eV per atom, from hcp Y (space group P6_3/mmc), V's fitted energy and O₂'s fitted energy.", "Magnetism: no moments survive from a start with parallel spins.", "Occupations of the d shells' natural orbitals, out of 1 for each spin, with U = 2.4 eV on V: V, 0.36 × 2, 0.34, 0.30, 0.28 in both spins.", "Band gap (PBE+U): 2.96 eV, direct, at Γ."]}, "run_times": {"this_calculation": ["PBE+U single point, 2 runs (12 atoms): 5 s (4×4×4 k-mesh, spin-polarised) and 8 s (256 k-points) on 4 vCPUs (AMD EPYC).", "PBE+U relaxation (12 atoms, 4×4×4 k-mesh, 6 steps): 18 s on 4 vCPUs (Intel Xeon).", "PBE+U single point with band energies, 3 runs (12 atoms, 256 k-points): from 5 s (bands at 10 k-points) to 11 s (bands at 60 k-points) on 4 vCPUs (AMD EPYC), summing to 24 s.", "Together these used 3.7 vCPU-minutes."]}}